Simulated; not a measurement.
{"property": "charge levels of a point defect", "host": "zinc-blende GaSb", "formula": "GaSb", "space_group": "F-43m", "defect": "Si on a site of Sb", "symbol": "Si_Sb", "method": "The defects' values and the gaps are calculated by DFT, and not measured. The main ones are the hybrid HSE06's, with r²SCAN's beside them where those were obtained. The program is the DFT code, a plane-wave PAW code, at 420 eV, with one mean-value k-point in each supercell. In every functional the cell is held at r²SCAN's lattice, and the host's sites and the distances between them are r²SCAN's. At each charge r²SCAN relaxed many starts in the small cell (sites, bonds made or broken, spins and random moves), and the best of those in the main cell. HSE06 then relaxed the best few at the charges that might be stable, with further starts where a carrier might settle on one atom. In the main cell the lowest states' energies add r²SCAN's change from that k-point to a 2×2×2 mesh. Charged cells have Kumagai and Oba's correction (Phys. Rev. B 89, 195205), by our own code, with the static permittivity. Band edges are the perfect crystal's in the same functional, a hybrid's from a coarse mesh plus r²SCAN's change to a fine one, and they aren't shifted to the measured gap. As a check of the size, r²SCAN's lowest structures were relaxed again in the large cell. There is no spin–orbit coupling, dispersion term or vibrational energy. Each run's spin is collinear and fixed. Open shells with no net spin were tried only on dangling bonds in a covalent crystal, or where some moments had turned over by themselves. Holes on separate anions were mostly tried only with parallel spins, so their net spin is undecided.", "known_error": "Against 60 measured levels of pairs, most of them in Si and none a deep one in an oxide, this method's HSE06 missed by 0.09 eV on average and by at most 0.42, so close levels or spins may be in the wrong order, and 14 of the 60 came out metastable or at or beyond a band's edge. Against 18 measured binding energies HSE06 missed by 0.21 eV on average and by at most 0.74, nearly always binding too strongly. Other functionals' values weren't checked against measurements. Levels in wide-gap oxides and nitrides are probably less sure, since they move with the share of exact exchange. The large cell moved about 95% of r²SCAN's levels and bindings by 0.09 eV or less, though it tends to move a layered host's further. Searching 61 defects again, with three times the random moves, found a lower state in HSE06 for 5 of them, by 0.2 to 0.5 eV, and at 7 of 183 stable charges.", "definitions": "Each charge has the lowest sites, shape and spin that were found for it, so a level may join states on unlike sites. Levels are thermodynamic. Stable charges, structures and unlabelled values are HSE06's. A level at or just beyond an edge is of a localised state, and may lie inside the real gap, above all where HSE06's is too narrow. Another functional's values are for the same charges, from its own valence band, and may lie outside its own gap. They're left out where no such state was obtained in it, or its lowest isn't counted. A state isn't counted if a carrier has over 30% of its weight spread on the far half of the atoms, so shallow, hydrogen-like levels are missing, and such a donor or acceptor shows as charged across the gap. Nor is one in which the host breaks down at an extreme charge, by joining its anions with more holes than the parts bring or by further atoms leaving their sites, though most that have a milder charge's shape do count, as do most pairs with v_O at +2. Such states weren't searched in full. A state's energy is its cell's less the perfect cell's, with its electrons exchanged at the valence band's top and no reservoir for its atoms. Its nearest atoms are in Å from its middle. An atom's moment is the spin in its share of the cell, which can be a neighbour's dangling bond's. A small v is a vacancy.", "notes_with_values_in_HSE06_unless_they_name_another_method": [], "band_gap_eV": {"HSE06": 0.76, "r2SCAN": 0.41}, "stable_charges_in_HSE06": [-1], "charge_transition_levels": [], "states": [{"method": "HSE06, with r²SCAN's change to the finer mesh in its energy", "charge": -1, "stable_for_fermi_levels_eV": [0.0, 0.76], "net_spin_μB": 0, "structure": "One Si lies on a 4-fold site of Sb, with 4 Ga at 2.43 Å.", "energy_eV": {"HSE06": 5853.496}, "of_which_Kumagai_Oba_correction_eV": 0.1, "nearest_atoms": ["Si 0.00 0.00 0.00", "Ga -1.40 -1.41 -1.40", "Ga 1.41 1.40 -1.40", "Ga -1.40 1.40 1.41", "Ga 1.41 -1.41 1.41"]}], "search": {"charges_tried": [-3, -2, -1, 0, 1], "r2SCAN_relaxations_in_the_small_cell": 135, "r2SCAN_relaxations_in_the_main_cell": 5, "HSE06_relaxations": 1}, "host_crystal": {"lattice": "relaxed in r²SCAN", "primitive_cell_Å": ["3.0663 -3.0663 0.0000", "-3.0662 0.0000 -3.0659", "3.0663 3.0663 0.0000"], "atoms_Å": ["Ga 3.0663 3.0663 0.0000", "Sb 1.5332 -1.5332 -1.5330"], "static_permittivity_in_r2SCAN_xx_yy_zz": [16.8, 16.8, 16.8], "supercells": {"small": {"atoms": 64, "nearest_image_Å": 12.3}, "main": {"atoms": 216, "nearest_image_Å": 18.4, "matrix": [[3, 6, 3], [3, 0, 3], [3, 0, -3]], "k_point": [0.23, -0.23, -0.25]}, "large": {"atoms": 384, "nearest_image_Å": 24.5}}}, "run_times": ["search of many r²SCAN relaxations, four at a time, in the small cell, 5 runs (64 atoms): 566 to 1,651 s each on 16 vCPUs (AMD EPYC).", "r²SCAN relaxation, in the main cell, 4 runs: 6 to 11 s each on one H100.", "r²SCAN relaxation, in the main cell, 2 runs: 285 to 465 s each on 16 vCPUs (AMD EPYC).", "HSE06 band edges, in the primitive cell (2 atoms): 10 s on 32 vCPUs (AMD EPYC).", "r²SCAN band edges, in the primitive cell, 2 runs (2 atoms): 6 to 26 s each on 32 vCPUs (AMD EPYC).", "HSE06 relaxation, in the main cell, 2 runs: 19 to 22 s each on one H100.", "r²SCAN single point, in the main cell on 2×2×2 k-points, 3 runs: 12 to 14 s each on one H100.", "r²SCAN single point, in the main cell: 5 s on one H100.", "r²SCAN relaxation, in the large cell, 2 runs: 14 to 18 s each on one H100."]}